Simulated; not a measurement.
{"property": "binding energies and charge levels of a defect pair", "host": "α-quartz SiO₂", "formula": "SiO2", "space_group": "P3_221", "defect": "Hf on a site of Si next to Mg on a site of Si", "symbol": "Hf_Si–Mg_Si", "method": "The defects' values and the gaps are calculated by DFT, and not measured. The main ones are the hybrid HSE06's, with PBE0's and r²SCAN's beside them where those were obtained. The program is the DFT code, a plane-wave PAW code, at 420 eV, with one mean-value k-point in each supercell. In every functional the cell is held at r²SCAN's lattice, and the host's sites and the distances between them are r²SCAN's. At each charge r²SCAN relaxed many starts in the small cell (sites, bonds made or broken, spins and random moves), and the best of those in the main cell. HSE06 then relaxed the best few at the charges that might be stable, with further starts where a carrier might settle on one atom. PBE0, whose gap is wider, relaxed HSE06's lowest states again. Charged cells have Kumagai and Oba's correction (Phys. Rev. B 89, 195205), by our own code, with the static permittivity. Band edges are the perfect crystal's in the same functional, a hybrid's from a coarse mesh plus r²SCAN's change to a fine one, and they aren't shifted to the measured gap. As a check of the size, r²SCAN's lowest structures were relaxed again in the large cell. There is no spin–orbit coupling, dispersion term or vibrational energy. Each run's spin is collinear and fixed. Open shells with no net spin were tried only on dangling bonds in a covalent crystal, or where some moments had turned over by themselves. Holes on separate anions were mostly tried only with parallel spins, so their net spin is undecided.", "known_error": "Against 60 measured levels of pairs, most of them in Si and none a deep one in an oxide, this method's HSE06 missed by 0.09 eV on average and by at most 0.42, so close levels or spins may be in the wrong order, and 14 of the 60 came out metastable or at or beyond a band's edge. Against 18 measured binding energies HSE06 missed by 0.21 eV on average and by at most 0.74, nearly always binding too strongly. Other functionals' values weren't checked against measurements. Levels in wide-gap oxides and nitrides are probably less sure, since they move with the share of exact exchange. The large cell moved about 95% of r²SCAN's levels and bindings by 0.09 eV or less, though it tends to move a layered host's further. Searching 61 defects again, with three times the random moves, found a lower state in HSE06 for 5 of them, by 0.2 to 0.5 eV, and at 7 of 183 stable charges.", "definitions": "The two parts are nearest neighbours of their kinds of site, and an interstitial lies beside its partner or on an atom beside it. A binding energy is the separate parts' energy less the pair's, so it's positive where they attract. At a fixed charge the parts share it in the cheapest way that their counted states allow, which may leave a hole (h⁺) or an electron (e⁻) to the crystal. At a given Fermi level each has its own stable charge, and electrons come and go at that level. A neutral defect is the lowest of its neutral state and its charged ones with their carriers given to the crystal, at the band's edge or self-trapped. Each charge has the lowest sites, shape and spin that were found for it, so a level may join states on unlike sites. Levels are thermodynamic. Stable charges, structures and unlabelled values are HSE06's. A level at or just beyond an edge is of a localised state, and may lie inside the real gap, above all where HSE06's is too narrow. Another functional's values are for the same charges, from its own valence band, and may lie outside its own gap. They're left out where no such state was obtained in it, or its lowest isn't counted. A state isn't counted if a carrier has over 30% of its weight spread on the far half of the atoms, so shallow, hydrogen-like levels are missing, and such a donor or acceptor shows as charged across the gap. Nor is one in which the host breaks down at an extreme charge, by joining its anions with more holes than the parts bring or by further atoms leaving their sites, though most that have a milder charge's shape do count, as do most pairs with v_O at +2. Such states weren't searched in full. A state's energy is its cell's less the perfect cell's, with its electrons exchanged at the valence band's top and no reservoir for its atoms. Its nearest atoms are in Å from its middle. An atom's moment is the spin in its share of the cell, which can be a neighbour's dangling bond's. A small v is a vacancy.", "notes_with_values_in_HSE06_unless_they_name_another_method": ["Some of these results are doubtful; see the notes after them."], "band_gap_eV": {"HSE06": 7.78, "PBE0": 8.55, "r2SCAN": 6.6}, "binding_energies": {"at_fixed_charge": [{"reaction": "Hf_Si(0) + Mg_Si(0) → Hf_Si–Mg_Si(0)", "binding_eV": {"HSE06": 1.98, "PBE0": 1.99, "r2SCAN": 1.6, "r2SCAN_in_the_large_cell": 1.62}}, {"reaction": "Hf_Si(0) + Mg_Si(-1) → Hf_Si–Mg_Si(-1)", "binding_eV": {"HSE06": 0.55, "PBE0": 0.56, "r2SCAN": 0.33, "r2SCAN_in_the_large_cell": 0.23}}, {"reaction": "Hf_Si(0) + Mg_Si(-2) → Hf_Si–Mg_Si(-2)", "binding_eV": {"HSE06": -0.05, "PBE0": -0.05, "r2SCAN": -0.03, "r2SCAN_in_the_large_cell": -0.06}}], "by_fermi_level_in_HSE06": [{"fermi_level": "the valence band's top", "reaction": "Hf_Si(0) + Mg_Si(+1) + e⁻ → Hf_Si–Mg_Si(0)", "doubt": "Undecided, since in HSE06 it would move by +0.9 eV with the rearranged states that aren't counted.", "binding_eV": {"HSE06": 0.82}}, {"fermi_level": "mid-gap", "reaction": "Hf_Si(0) + Mg_Si(-2) → Hf_Si–Mg_Si(-2)", "binding_eV": {"HSE06": -0.05}}, {"fermi_level": "the conduction band's bottom", "reaction": "Hf_Si(0) + Mg_Si(-2) → Hf_Si–Mg_Si(-2)", "binding_eV": {"HSE06": -0.05}}], "between_neutral_defects_in_HSE06": {"binding_eV": {"HSE06": 1.98}, "with_their_carriers_in_the_crystal": []}}, "stable_charges_in_HSE06": [0, -1, -2], "charge_transition_levels": [{"transition": "(0/-1)", "above_valence_band_eV": {"HSE06": 3.57, "PBE0": 3.97, "r2SCAN": 2.47, "r2SCAN_in_the_large_cell": 2.57}, "below_conduction_band_in_HSE06_eV": 4.21}, {"transition": "(-1/-2)", "above_valence_band_eV": {"HSE06": 3.62, "PBE0": 4.02, "r2SCAN": 2.81, "r2SCAN_in_the_large_cell": 2.74}, "below_conduction_band_in_HSE06_eV": 4.16}], "parts_alone": {"Hf_Si": {"stable_charges_in_HSE06": [0], "charge_transition_levels": [], "levels_at_or_just_beyond_an_edge_in_HSE06": [{"transition": "(0/-1)", "above_valence_band_eV": {"HSE06": 7.77, "PBE0": 8.18, "r2SCAN": 6.81, "r2SCAN_in_the_large_cell": 6.85}, "below_conduction_band_in_HSE06_eV": 0.01, "below_conduction_band_in_PBE0_eV": 0.37}]}, "Mg_Si": {"stable_charges_in_HSE06": [1, 0, -1, -2], "charge_transition_levels": [{"transition": "(+1/0)", "above_valence_band_eV": {"HSE06": 1.17, "r2SCAN": 0.16, "r2SCAN_in_the_large_cell": 0.15}, "below_conduction_band_in_HSE06_eV": 6.62}, {"transition": "(0/-1)", "above_valence_band_eV": {"HSE06": 2.14, "PBE0": 2.54, "r2SCAN": 1.19, "r2SCAN_in_the_large_cell": 1.19}, "below_conduction_band_in_HSE06_eV": 5.65}, {"transition": "(-1/-2)", "above_valence_band_eV": {"HSE06": 3.03, "PBE0": 3.41, "r2SCAN": 2.46, "r2SCAN_in_the_large_cell": 2.44}, "below_conduction_band_in_HSE06_eV": 4.76}]}}, "states": [{"method": "HSE06", "charge": 0, "stable_for_fermi_levels_eV": [0.0, 3.57], "net_spin_μB": 0, "structure": "One O lies between the sites, with 1 O at 1.44 Å and 1 Hf at 2.08 Å. One Hf lies about midway between a 4-fold site of Si and a 2-fold site of O, both empty, with 5 O at 1.91 to 2.31 Å. One Mg lies between the sites, with 4 O at 1.83 to 2.18 Å. A 4-fold site of Si is empty, 1.48 Å from the O, 2.21 Å from the Hf and 1.46 Å from the Mg.", "energy_eV": {"HSE06": -16367.788}, "of_which_Kumagai_Oba_correction_eV": 0, "nearest_atoms": ["O -0.11 1.19 0.02", "Hf -1.51 0.06 -1.02", "Mg 1.26 -1.06 0.89", "O 0.54 0.86 1.25", "O -0.61 -1.46 0.46", "O 2.09 -0.76 -0.71", "O -3.12 -0.37 -0.09", "O -1.58 -1.21 -2.50", "O -2.31 1.46 -2.23", "O 2.80 -1.05 2.43"], "next_state_found": {"method": "HSE06", "higher_by_eV": {"HSE06": 1.03}, "net_spin_μB": 2, "structure": "One O lies between the sites, with 2 O at 2.14 to 2.23 Å, 1 Hf at 2.16 Å and 1 Mg at 2.62 Å. One Mg lies between the sites, with 4 O at 1.88 to 2.18 Å. One Hf lies about midway between a 4-fold site of Si and a 2-fold site of O, both empty, with 5 O at 1.91 to 2.29 Å. A 4-fold site of Si is empty, 1.50 Å from the O, 1.30 Å from the Mg and 2.26 Å from the Hf. Its largest moments, in μB, are 1.34 on O, 0.35 on O and 0.26 on O."}}, {"method": "HSE06", "charge": -1, "stable_for_fermi_levels_eV": [3.57, 3.62], "net_spin_μB": 1, "structure": "One Mg lies 0.69 Å from a 4-fold site of Si, with 4 O at 1.83 to 2.03 Å. One Hf lies 0.60 Å from a 4-fold site of Si, with 5 O at 1.92 to 2.39 Å. Those two atoms are 3.15 Å apart. Its largest moments, in μB, are 0.79 on O and 0.18 on O.", "energy_eV": {"HSE06": -16364.215}, "of_which_Kumagai_Oba_correction_eV": 0.155, "nearest_atoms": ["Mg 1.32 -0.26 0.81", "Hf -1.32 0.26 -0.81", "O 2.75 -0.64 -0.27", "O 0.85 1.12 2.00", "O -2.81 -0.13 0.35", "O -0.33 -1.26 0.75", "O -1.45 -0.98 -2.29", "O -2.09 1.74 -1.88", "O 0.43 1.13 -0.37"], "next_state_found": {"method": "HSE06", "higher_by_eV": {"HSE06": 0.13}, "net_spin_μB": 1, "structure": "One Mg lies 0.67 Å from a 4-fold site of Si, with 4 O at 1.82 to 2.02 Å. One Hf lies 0.61 Å from a 4-fold site of Si, with 5 O at 1.92 to 2.43 Å. Those two atoms are 3.13 Å apart. Its largest moments, in μB, are 0.78 on O and 0.20 on O."}}, {"method": "HSE06", "charge": -2, "stable_for_fermi_levels_eV": [3.62, 7.78], "net_spin_μB": 0, "structure": "One Mg lies 0.35 Å from a 4-fold site of Si, with 4 O at 1.87 to 1.91 Å. One Hf lies 0.30 Å from a 4-fold site of Si, with 4 O at 1.83 to 1.98 Å. Those two atoms are 3.13 Å apart.", "energy_eV": {"HSE06": -16360.593}, "of_which_Kumagai_Oba_correction_eV": 1.032, "nearest_atoms": ["Mg 1.27 -0.24 0.88", "Hf -1.27 0.24 -0.88", "O 0.47 0.72 -0.56", "O 2.97 -0.63 0.21", "O 1.12 0.88 2.39", "O -0.04 -1.62 1.09", "O -2.01 1.85 -1.73", "O -1.43 -1.09 -2.32", "O -2.54 -0.26 0.54"], "next_state_found": {"method": "HSE06", "higher_by_eV": {"HSE06": 0.07}, "net_spin_μB": 0, "structure": "One Hf lies on a 4-fold site of Si, with 4 O at 1.83 to 1.97 Å. One Mg lies 0.36 Å from a 4-fold site of Si, with 4 O at 1.87 to 1.91 Å. Those two atoms are 3.23 Å apart."}}], "search": {"charges_tried": [-4, -3, -2, -1, 0, 1, 2], "r2SCAN_relaxations_in_the_small_cell": 300, "r2SCAN_relaxations_in_the_main_cell": 43, "HSE06_relaxations": 15}, "host_crystal": {"lattice": "relaxed in r²SCAN", "primitive_cell_Å": ["4.9208 0.0000 0.0000", "-2.4604 4.2615 0.0000", "0.0000 0.0000 5.4165"], "atoms_Å": ["Si 2.3079 0.0000 3.6110", "Si -1.1539 1.9987 1.8055", "Si 1.3064 2.2628 0.0000", "O -1.0889 3.1153 2.9720", "O 0.3069 1.7608 1.1665", "O 0.7820 3.6469 4.7775", "O 3.2424 0.6146 2.4444", "O 1.3715 1.1462 4.2499", "O 2.7673 2.5007 0.6389"], "static_permittivity_in_r2SCAN_xx_yy_zz": [4.4, 4.4, 4.6], "supercells": {"small": {"atoms": 72, "nearest_image_Å": 10.1}, "main": {"atoms": 144, "nearest_image_Å": 13, "matrix": [[-2, 1, 0], [-2, -3, 0], [2, 1, 2]], "k_point": [0.23, -0.23, -0.25]}, "large": {"atoms": 288, "nearest_image_Å": 16.9}}}, "notes_on_the_results": {"notes_with_values_in_HSE06_unless_they_name_another_method": ["Hf_Si–Mg_Si(0) has more of the host's atoms off their sites than at -2, so its further carriers may be held by the rearranged host as much as by the defect.", "Hf_Si–Mg_Si(+1) has a state in which atoms of the host have joined or left their sites to take the further holes, which isn't counted. It would lie under the less positive charges for a Fermi level below 2.30 eV.", "Hf_Si–Mg_Si(+2) has a state in which atoms of the host have joined or left their sites to take the further holes, which isn't counted. It would lie under the less positive charges for a Fermi level below 1.25 eV.", "Hf_Si(-2) has a state in which atoms of the host have left their sites to take the further electrons, which isn't counted. It would lie under the more positive charges for a Fermi level above 7.18 eV.", "Mg_Si(+1) has more of the host's atoms off their sites than at -2, so its further carriers may be held by the rearranged host as much as by the defect.", "Mg_Si(+1) wasn't searched in full, and its shape wasn't carried to further charges or to pairs, so a pair's binding against it may be too weak.", "Mg_Si(0) has more of the host's atoms off their sites than at -2, so its further carriers may be held by the rearranged host as much as by the defect.", "Mg_Si(+2) has a state in which atoms of the host have joined or left their sites to take the further holes, which isn't counted. It would lie under the less positive charges for a Fermi level below 1.37 eV."]}, "run_times": ["search of many r²SCAN relaxations, four at a time, in the small cell, 10 runs (72 atoms): 473 to 1,649 s each on 16 vCPUs (AMD EPYC, Intel Xeon).", "r²SCAN relaxation, in the main cell, 44 runs: 29 to 260 s each on 8 vCPUs (AMD EPYC).", "HSE06 band edges, in the primitive cell (9 atoms): 14 s on 32 vCPUs (AMD EPYC).", "r²SCAN band edges, in the primitive cell, 2 runs (9 atoms): 5 to 16 s each on 32 vCPUs (AMD EPYC).", "HSE06 relaxation, in the main cell, 16 runs: 5 to 25 s each on one H100.", "r²SCAN relaxation, in the large cell: 27 s on 32 vCPUs (AMD EPYC).", "r²SCAN relaxation, in the large cell, 3 runs: 7 to 10 s each on one H100.", "PBE0 relaxation, in the main cell, 4 runs: 5 to 10 s each on one H100.", "PBE0 band edges, in the primitive cell (9 atoms): 12 s on 32 vCPUs (AMD EPYC)."]}